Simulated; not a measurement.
{"series": "WBr5* + SiH3* → WBr4* + SiH3Br*, on the clean faces of conductors", "what_changes": "the face", "about": "These values are gathered from the members' own records, and the series may have further members that aren't given here. A pair of members is compared in the methods that have both. The methods disagree on it if two put it in opposite orders, each by more than any stated margin, and it's otherwise too close to tell if one is within that margin. Signs are counted likewise. A percentage is null where the mean size is within the margin. Agreement between methods doesn't show that they're right.", "quantities": [{"quantity": "the reaction's energy, in eV", "methods_and_checks": ["Plane-wave PAW DFT. rev-vdW-DF2 made the structures and vibrations, from starts that learned potentials proposed, and r²SCAN+rVV10, optB88-vdW and RPBE are single points on those structures. optB88-vdW is close kin to rev-vdW-DF2, so their agreement shows little, and RPBE has no dispersion, so it binds large fragments too weakly. A star marks what is adsorbed. Each fragment is alone in its cell on a clean face, where a film that grows is crowded and rough. Energies are electronic, with no zero-point energy unless they say so. Against 9 binding energies of H, O and small molecules on Ru, Rh and Ir, derived from measurements, the mean absolute error was 0.33 eV (29% of the mean size) in rev-vdW-DF2, 0.49 (43%) in r²SCAN+rVV10, 0.33 (29%) in optB88-vdW and 0.29 (25%) in RPBE. In rev-vdW-DF2, all of them were too strong. RPBE's error is mostly that of NH₃ and two alkanes, which it binds too weakly or not at all. In rev-vdW-DF2, 7 differences between them of over 0.2 eV (0.61 on average) were 25% off, and 100% had the right sign. So rev-vdW-DF2 missed our pass mark (0.2 eV and 25%, with differences under 50% off and 85% right in sign). Trends between faces are barely tested. No measured case had a halogen, a precursor or a large ligand, or was on Mo or a compound. In all 26 whole reactions that were checked against tabulated enthalpies (of metal halides, carbonyls and RuO₄), all four methods put the way from the gaseous precursor to the film too far uphill, by a mean 1.6 to 1.9 eV a molecule (47% to 57% of the mean size). Their spread doesn't show this error, and how it's shared among the steps is unknown."], "members": [{"member": "W(110)", "rev-vdW-DF2": -0.1, "r²SCAN+rVV10": -0.14, "optB88-vdW": -0.08, "RPBE": -0.23}, {"member": "tetragonal WSi₂(112)", "note": "SiH3Br* is taken as it lands from the gas, with no full bond from its Si to the slab. A form with one may be much lower, and may be the one in which it lands on another face. WBr4* moves distant atoms of the slab by up to 0.45 Å, so its energy may include a change of the face itself.", "rev-vdW-DF2": 0.66, "r²SCAN+rVV10": 1.0, "optB88-vdW": 0.66, "RPBE": 0.72}], "agreement": {"margin": 0.05, "all methods but RPBE": {"on_each_member's_sign": {"agree": 2, "disagree": 0}, "on_each_pair's_order": {"agree": 1, "disagree": 0}}, "all methods": {"on_each_member's_sign": {"agree": 2, "disagree": 0}, "on_each_pair's_order": {"agree": 1, "disagree": 0}}, "r²SCAN+rVV10 against rev-vdW-DF2": {"on_each_member's_sign": {"agree": 2, "disagree": 0}, "on_each_pair's_order": {"agree": 1, "disagree": 0}, "mean_difference": 0.15, "mean_absolute_difference_as_percent_of_the_mean_size": 50.0, "mean_absolute_difference_in_changes_between_members_as_percent_of_their_mean_size": 50.0}, "optB88-vdW against rev-vdW-DF2": {"on_each_member's_sign": {"agree": 2, "disagree": 0}, "on_each_pair's_order": {"agree": 1, "disagree": 0}, "mean_difference": 0.01, "mean_absolute_difference_as_percent_of_the_mean_size": 2.6, "mean_absolute_difference_in_changes_between_members_as_percent_of_their_mean_size": 2.6}, "RPBE against rev-vdW-DF2": {"on_each_member's_sign": {"agree": 2, "disagree": 0}, "on_each_pair's_order": {"agree": 1, "disagree": 0}, "mean_difference": -0.035, "mean_absolute_difference_as_percent_of_the_mean_size": 25.0, "mean_absolute_difference_in_changes_between_members_as_percent_of_their_mean_size": 25.0}}}]}